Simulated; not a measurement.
{"formula": "Mg2SnGeN4", "space_group": "Pmn2_1", "property": "point defect", "of": {"defect": "Sb on Sn's site"}, "method": {"name": "r²SCAN supercell at one k-point, searched from several starting structures in PBEsol, corrected for its size, and set against HSE06's band edges", "program": "VASP 6.6.1, with our DFT code for the band edges and the permittivity, and pydefect 0.10.1 for the correction", "known_error": "Twenty donors' levels were 0.15 eV from measured ones on average, but the seven deeper than 0.1 eV were 0.4 off and the worst 1.4; formation energies were 0.5 eV off for Schottky and Frenkel pairs, nearly all in halides, and a like calculation of neutral oxygen vacancies was 0.8 eV off."}, "notes": ["Charges from +1 to −1 were calculated, in a supercell of 64 atoms whose images lie 10.3 Å apart. There, at one mean-value k-point, away from Γ, VASP relaxed eleven defect structures with PBEsol, and then, with r²SCAN, the best at each charge that the defect held. A relaxation stops, often at its first step in the second functional, once it is predicted to gain under 4 meV more in the first or 8 meV in the second, and that gain is counted. One that runs out of steps may have up to 50 meV left. The size correction (after Kumagai and Oba) uses a static permittivity of 7.9 to 9.9 by axis.", "The remaining notes are on the crystal's structure and ground state.", "The gap in r²SCAN is typically 20 to 30% too narrow, by our tests."], "caution": "Some of these results are doubtful; see the notes after them.", "structure": {"cell": {"a": 6.532, "b": 5.856, "c": 5.329}, "sites": [["Mg", "4b", 0.249, 0.1658, 0], ["Sn", "2a", 0, 0.3462, 0.4962], ["Ge", "2a", 0, 0.6665, 0.9935], ["N", "2a", 0, 0.364, 0.1066], ["N", "2a", 0, 0.6693, 0.6445], ["N", "4b", 0.2337, 0.824, 0.1063]], "relaxed_in": "r²SCAN", "starting_structure": "a calculated one from the Alexandria database"}, "values": {"host_band_gap_eV": 2.73, "stable_charges": [1, 0], "further_charges_may_be_stable": true, "transition_levels": [{"charges": "+1/0", "above_valence_band_eV": null, "below_conduction_band_eV": null}], "formation_energy_with_fermi_level_at_valence_band_top_eV": {"+1": -1.08, "0": null, "-1": 4.84}, "formation_energy_with_fermi_level_in_mid_gap_eV": 0.29, "growth_for_these_energies": {"chemical_potentials_from_elements_at_0_K_eV": {"Sb": -0.04, "Sn": 0.0}, "in_equilibrium_with": ["the phases into which the crystal would decompose, in its place", "elemental Sn", "solid MgSnN₂ from the Materials Project", "solid Mg₃N₂ from the Materials Project", "solid SnSb (structure by analogy)"]}}, "ground_state": {"method": "r²SCAN", "program": "our DFT code", "energy_above_hull_meV_per_atom": 19, "magnetic_order": "none"}, "notes_on_the_results": {"notes": ["Aligned by the mean electrostatic potential, HSE06's valence-band top lies 0.59 eV below r²SCAN's, and its conduction-band bottom 0.17 eV above r²SCAN's, whose gap is 1.97 eV with the supercell's settings. These values leave out spin–orbit coupling, which hardly changes the ground state's gap. Unless it is said below, a deep level stays put while those edges move, so its depth changes by that edge's shift.", "The level (+1/0) isn't settled: at a charge of 0, the search for a trapped electron found only one that has at most a quarter of its orbital on any one atom, and whose depth this method can't give. It isn't known whether the defect can turn negative.", "At a charge of +1, it has 4 N at 2.00 to 2.03 Å, where Sn had 4 N at 2.05 to 2.09 Å.", "At a charge of −1 it or the atoms near it can rearrange, but the best such structure that was found misses being stable by 0.49 eV where it comes nearest: it has 3 N at 2.06 to 2.13 Å, where Sn had 4 N at 2.05 to 2.09 Å (of which 1 N is now 2.87 Å away), and one N atom has moved 0.8 Å away from the defect's site.", "By these energies the crystal can't form from N₂ at 1000 K and 1 bar (−1.03 eV for N), so, of the growths that its competing phases allow, the one that needs the least of that gas is taken, whether or not it is the best. These energies put the crystal 19 meV per atom above its competing phases of other formulas, which is within the functional's error, so it is taken as level with them, which narrows the chemical potentials' range or fixes them.", "At a charge of −1 the extra electrons spread widely from each of the search's usual starting structures that settled in PBEsol, whose conduction band lies too low. So four distorted starting structures were relaxed again at a k-point where that band lies 0.72 eV higher. The lowest structure that kept those electrons localised was relaxed in r²SCAN at the usual k-point, and kept them there too.", "These further numbers aren't settled. A state at a charge of 0 isn't counted, since a carrier might trap itself more deeply. If it is counted, then by r²SCAN's own states, at +1, 0 and −1, (+1/0) lies 0.35 eV inside the conduction band. A carrier in a wide orbital is counted from its band edge there, and moves with it from r²SCAN to HSE06. The energy of an electron in a wide orbital depends on the cell. At its one k-point, the perfect crystal's lowest empty level lies 0.84 eV above the conduction-band bottom. At a charge of 0 the search for a trapped electron found one that is bound by 0.11 eV, but only 24% of it lies on its leading atom. The distortion that traps the electron costs 1.00 eV, so that its light would peak at 1.62 eV.", "These numbers aren't settled, and are only for information. With the Fermi level at the valence-band top, the formation energy came out at 1.62 eV or less at a charge of 0. A bound isn't a run's energy, but that of the next charge with a weakly bound carrier added.", "With the Fermi level less than 1.08 eV above the valence-band top its energy is below zero, so it would form until it had pushed the Fermi level back.", "Only the nearest neighbours are listed, so longer bonds may be left out. HSE06 often makes so wide a gap too narrow, by a few tenths of an eV or, in the widest, by over 2 eV, so levels may lie further from one edge or both than is given, and one just inside the true gap may be missed. The edges' error also passes into the formation energies of charged states, and of those with a shallow or localised carrier."]}, "run_times": {"this_property": ["Our DFT code, r²SCAN single point (16 atoms, 48 k-points): 11 s on 4 vCPUs (AMD EPYC).", "Our DFT code, HSE06 single point with band energies (16 atoms, 54 k-points, bands at 2 k-points): 1.7 min on 16 vCPUs (AMD EPYC).", "Our DFT code, r²SCAN single point with band energies (16 atoms, 108 k-points, bands at 4 k-points): 14 s on 4 vCPUs (AMD EPYC).", "Our DFT code, r²SCAN DFPT Γ-point phonons, permittivity and Born charges with their ground state (16 atoms, 72 k-points, further k-points of its own for the field's response): 74 s on 16 vCPUs (AMD EPYC).", "pydefect, finite-size charge corrections, 14 runs: 2 to 3 s each on 4 vCPUs (Intel Xeon), summing to 31 s.", "Its runs, timed or not, include those on the perfect crystal, and any on an element, but not those behind its hull of competing phases."]}}